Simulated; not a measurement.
{"formula": "Sc2PdPtGa4", "space_group": "Amm2", "property": "orbital make-up of the electronic states", "method": {"name": "r²SCAN, with Löwdin's projections of the states", "program": "our DFT code", "known_error": "In our tests on 61 crystals, our DFT code and VASP agreed within 0.05 eV on a centre and 1 point on a share nine times in ten, but another choice of orbitals often changes a share by 10 to 60% of itself, and typically moves a centre by 0.1 eV, or by 0.3 for an early metal's d and 0.7 for a metal's p."}, "notes": ["Our DFT code projects the states on free atoms' orbitals, made orthogonal by Löwdin's method, and our own script averages over energy, so counts and shares are approximate.", "A shell's centre is the mean energy of the middle 80% of its filled states, over all its element's atoms, and its marks are the means around their 10% and 90% points. Its count includes its share of the bonds, so a formally empty shell has one too.", "Energies are from the Fermi level, and states are counted down to −12 eV, or −17 for Sc 3d, Ga 4s and Ga 4p. A shell may have gaps between its marks, so its centre is a mean and needn't be a level. Weight in a distant band can pull a mark far out, and the centre too.", "Densities of states are of both spins, and are converged to about 5%, except beside narrow peaks and in dips. Those at the Fermi level are averaged over about 0.1 eV, so beside a steep edge they take in its tail.", "The rest of the states lies in shells that aren't named, such as most elements' outer s, or in no orbital, as between the atoms. Most metals' empty p shells aren't projected on, so their neighbours' counts and shares take in part of that weight.", "The d shell of Sc is wide enough to take in part of the neighbours' states, so its weight in the filled states and at the Fermi level can be too high.", "These states are calculated without spin–orbit coupling, which would split Pt 5d."], "values": {"filled_shells": {"Sc 3d": {"electrons_per_atom": 1.8, "centre_eV": -2.04, "lower_mark_eV": -6.1, "upper_mark_eV": -0.2}, "Pd 4d": {"electrons_per_atom": 9.2, "centre_eV": -3.8, "lower_mark_eV": -5.2, "upper_mark_eV": -2.3}, "Pt 5d": {"electrons_per_atom": 8.9, "centre_eV": -3.94, "lower_mark_eV": -5.5, "upper_mark_eV": -2.2}, "Ga 4s": {"electrons_per_atom": 1.1, "centre_eV": -6.99, "lower_mark_eV": -9.6, "upper_mark_eV": -2.2}, "Ga 4p": {"electrons_per_atom": 2.4, "centre_eV": -3.34, "lower_mark_eV": -7.6, "upper_mark_eV": -0.6}}, "states_at_the_fermi_level_per_eV_per_atom": 0.37, "mean_states_per_eV_per_atom_in_ranges_from_the_fermi_level": {"−1.5 to 0 eV": 0.52, "−0.3 to 0 eV": 0.43, "0 to 0.3 eV": 0.31, "0 to 1.5 eV": 0.39}, "shares_at_the_fermi_level_percent": {"Sc 3d": 48, "Ga 4p": 32, "Pt 5d": 6, "Pd 4d": 5, "Ga 4s": 3, "the rest": 6}, "states_at_the_fermi_level_per_eV_per_atom_of_its_element": {"Sc 3d": 0.71, "Pd 4d": 0.15, "Pt 5d": 0.18, "Ga 4s": 0.023, "Ga 4p": 0.24}}, "structure": {"cell": {"a": 6.49, "b": 4.237, "c": 9.78}, "sites": [["Sc", "2a", 0, 0, 0], ["Sc", "2b", 0.5, 0, 0.1677], ["Pd", "2a", 0, 0, 0.2858], ["Pt", "2b", 0.5, 0, 0.8811], ["Ga", "4c", 0.1995, 0, 0.7113], ["Ga", "4c", 0.2979, 0, 0.4553]], "relaxed_in": "r²SCAN", "starting_structure": "a calculated one from the Open Quantum Materials Database"}, "ground_state": {"method": "r²SCAN", "program": "our DFT code", "energy_above_hull_meV_per_atom": 1, "magnetic_order": "none"}, "notes_on_the_results": {"notes": ["Within 1.5 eV of the Fermi level the density of states, per eV and atom and averaged over about 0.1 eV, is highest (0.64) at the upper end of that range. Within 1.5 eV of the Fermi level it is lowest (0.17) at +0.60 eV."]}, "run_times": {"this_property": ["Our DFT code, r²SCAN single point with density of states (8 atoms, 486 k-points, 2,890-point k-mesh for the density of states): 61 s on 16 vCPUs (AMD EPYC)."]}}